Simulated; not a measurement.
{"formula": "Ti8AlC4", "space_group": "I4/m", "property": "dilute substitutional solute", "of": {"solute": "Mg"}, "method": {"name": "r²SCAN supercell, relaxed in a fixed cell and corrected for its strain", "program": "dft", "known_error": "In pure non-magnetic metals, plain r²SCAN missed 22 measured heats of solution by 0.13 eV on average and up to 0.5, 32 changes of volume by 0.6 Å³ and up to 3.8, with transition metals' the worst, and 18 bindings with a vacancy by 0.07 eV and up to 0.2, and all three heats at saturation were 0.3 to 0.7 eV too high; no compound was checked."}, "notes": ["One atom of Mg took the place of one of Al or Ti or C in a supercell of 65 atoms that repeats every 10.6 Å, and the atoms were relaxed in the fixed cell. Each of four unlike sites was calculated.", "An element's sites are numbered in the order in which the structure lists them."], "structure": {"cell": {"a": 10.59, "c": 3.114}, "sites": [["Ti", "8h", 0.0417, 0.3416, 0], ["Ti", "8h", 0.3113, 0.3517, 0], ["Al", "2a", 0, 0, 0], ["C", "8h", 0.1548, 0.6764, 0]], "relaxed_in": "r²SCAN", "starting_structure": "a calculated one from the Alexandria database"}, "values": {"replaces": "Al", "heat_of_solution_from_its_element_eV": 0.03, "chemical_potential_of_the_replaced_atom_for_that_heat_from_its_element_eV": -0.95, "heat_of_solution_at_saturation_eV": 0.03, "change_of_volume_Å3_per_solute_atom": 4.4}, "ground_state": {"method": "r²SCAN", "program": "dft", "energy_above_hull_meV_per_atom": 34, "magnetic_order": "none"}, "notes_on_the_results": {"notes": ["Its heat of solution on Al is 0.03 eV, counted from hcp Mg (space group P6_3/mmc). By these energies the host lies above a mixture of other phases, and so can't grow in equilibrium. The conditions that those would set stand in for its growth, with a chemical potential, counted from the element at 0 K, of −0.95 eV for Al. The heat would be 1.93 eV on Ti1, 2.04 eV on Ti2 and 4.65 eV on C. None of the compounds of Mg that were calculated would form first in that growth, so the heat at saturation is the same. With little or no cost even then, it may dissolve far beyond the dilute limit, or form a compound that isn't listed. The host lies 34 meV per atom above its competing phases of other formulas, and is taken as level with them for the chemical potentials, which is a convention: setting them by the host and some of those phases could move a heat by many times that much.", "With the Mg on Al, relaxing moves the nearest atoms: 8 Ti by 0.02 Å outwards; 2 Al by under 0.01 Å. The Mg stays on the site, and as nearest neighbours has 8 Ti at 3.00 Å and 2 Al at 3.11 Å. By the cell's stress and the host's bulk modulus, each atom of Mg would swell the crystal by 4.4 Å³, or 32% of a mean atom's volume. This state has no moments, and no run started with one on the solute.", "On Ti1 the Mg would change the volume by +1.6 Å³, and has 3 C at 2.12 to 2.17 Å. On Ti2 it would change the volume by +2.8 Å³, and has 3 C at 2.24 to 2.28 Å. On C it would change the volume by +9.4 Å³, ends 0.66 Å off the site, and has 6 Ti at 2.36 to 2.64 Å and 2 C at 2.41 Å.", "No site between the atoms was calculated. Each cell was relaxed again after the Mg had been pushed 0.3 Å off its place, so that no symmetry could hold it. That gained no more than 0.02 eV. A lower form may still have been missed. Zero-point motion and the entropy of vibrations are left out."]}, "run_times": {"this_property": ["Choice of a supercell: 2 s on 16 vCPUs (AMD EPYC).", "r²SCAN single point, 11 runs: from 15 s (65 atoms, 16 k-points, spin-polarised) to 4.2 min (65 atoms, 200 k-points) on 16 vCPUs, summing to 20 min.", "r²SCAN relaxation in a fixed cell, 12 runs (65 atoms, 16 k-points): from 19 s (4 steps) to 97 s (8 steps) on 16 vCPUs, summing to 8.2 min.", "Together these used 7.5 vCPU-hours.", "Its runs, timed or not, include those on the perfect crystal, but not any shared ones behind its elements' energies and its competing phases."]}}